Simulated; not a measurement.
{"formula": "CsK3ZnSb2", "space_group": "P6_3/mmc", "property": "orbital make-up of the electronic states", "method": {"name": "r²SCAN+rVV10, with Löwdin's projections of the states", "program": "our DFT code", "known_error": "In our tests on 61 crystals, our DFT code and VASP agreed within 0.05 eV on a centre and 1 point on a share nine times in ten, but another choice of orbitals often changes a share by 10 to 60% of itself, and typically moves a centre by 0.1 eV, or by 0.3 for an early metal's d and 0.7 for a metal's p."}, "notes": ["Our DFT code projects the states on free atoms' orbitals, made orthogonal by Löwdin's method, and our own script averages over energy, so counts and shares are approximate.", "A shell's centre is the mean energy of the middle 80% of its filled states, over all its element's atoms, and its marks are the means around their 10% and 90% points. Its count includes its share of the bonds, so a formally empty shell has one too.", "In our tests against measurement (in arXiv:1505.05245 and arXiv:2007.11150), r²SCAN put the d states of Zn and Cd 1.6 to 3.2 eV too high.", "Energies are from the valence-band top, and states are counted down to −17 eV. A shell may have gaps between its marks, so its centre is a mean and needn't be a level. Weight in a distant band can pull a mark far out, and the centre too.", "The shares of the highest filled and the lowest empty state are means over any states that are degenerate with them. Those within 0.3 eV can differ, since a flatter band nearby can outweigh that state.", "The empty d shell of Cs isn't projected on, so the other atoms' shares take in part of that weight.", "These states are calculated without spin–orbit coupling, which would split Cs 5p and Sb 5p.", "The remaining notes are on the crystal's structure and ground state.", "The gap in r²SCAN+rVV10 is typically 20 to 30% too narrow, by our tests."], "caution": "Some of these results are doubtful; see the notes after them.", "structure": {"cell": {"a": 6.124, "c": 17.377}, "sites": [["Cs", "2b", 0, 0, 0.25], ["K", "2a", 0, 0, 0], ["K", "4f", "1/3", "2/3", 0.5953], ["Zn", "2c", "1/3", "2/3", 0.25], ["Sb", "4f", "1/3", "2/3", 0.1076]], "relaxed_in": "r²SCAN+rVV10", "starting_structure": "a calculated one, made by putting other elements into a structure from the Materials Project or the Crystallography Open Database and relaxing it with the learned potential PET-OMat"}, "values": {"filled_shells": {"Cs 5p": {"electrons_per_atom": 6.0, "centre_eV": -9.48, "lower_mark_eV": -9.6, "upper_mark_eV": -9.3}, "K 3p": {"electrons_per_atom": 6.0, "centre_eV": -14.61, "lower_mark_eV": -15.0, "upper_mark_eV": -14.4}, "Zn 3d": {"electrons_per_atom": 10.0, "centre_eV": -6.88, "lower_mark_eV": -7.2, "upper_mark_eV": -6.6}, "Sb 5s": {"electrons_per_atom": 1.8, "centre_eV": -7.94, "lower_mark_eV": -8.7, "upper_mark_eV": -5.5}, "Sb 5p": {"electrons_per_atom": 4.7, "centre_eV": -0.8, "lower_mark_eV": -2.4, "upper_mark_eV": -0.2}}, "shares_within_0.3_eV_of_the_valence_band_top_percent": {"Sb 5p": 92, "Zn 3d": 1, "the rest": 8}, "shares_within_0.3_eV_of_the_conduction_band_bottom_percent": {"Sb 5p": 7, "Sb 5s": 1, "the rest": 92}, "shares_of_the_highest_filled_state_percent": {"Sb 5p": 95, "Zn 3d": 1, "the rest": 4}, "shares_of_the_lowest_empty_state_percent": {"Sb 5s": 26, "Sb 5p": 6, "Zn 3d": 1, "the rest": 67}}, "ground_state": {"method": "r²SCAN+rVV10", "program": "our DFT code", "energy_above_hull_meV_per_atom": 3, "magnetic_order": "none"}, "notes_on_the_results": {"notes": ["The highest energy at which Cs 5p holds most of the states is −9.39 eV, and the next band begins 0.65 eV above that. The highest energy at which K 3p holds most of the states is −14.39 eV, and the next band begins 4.75 eV above that.", "The rest of the states lies in shells that aren't named, such as most elements' outer s, or in no orbital, as between the atoms. At the conduction-band bottom it is so large that the named shells are a poor description. Most metals' empty p shells aren't projected on, so their neighbours' counts and shares take in part of that weight."]}, "run_times": {"this_property": ["Our DFT code, r²SCAN+rVV10 single point with density of states (14 atoms, 75 k-points, 484-point k-mesh for the density of states): 24 s on 16 vCPUs (AMD EPYC)."]}}